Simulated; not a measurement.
{"formula": "LaNiIn", "space_group": "P-62m", "property": "orbital make-up of the electronic states", "method": {"name": "r²SCAN, with Löwdin's projections of the states", "program": "our DFT code", "known_error": "In our tests on 61 crystals, our DFT code and VASP agreed within 0.05 eV on a centre and 1 point on a share nine times in ten, but another choice of orbitals often changes a share by 10 to 60% of itself, and typically moves a centre by 0.1 eV, or by 0.3 for an early metal's d and 0.7 for a metal's p."}, "notes": ["Our DFT code projects the states on free atoms' orbitals, made orthogonal by Löwdin's method, and our own script averages over energy, so counts and shares are approximate.", "A shell's centre is the mean energy of the middle 80% of its filled states, over all its element's atoms, and its marks are the means around their 10% and 90% points. Its count includes its share of the bonds, so a formally empty shell has one too.", "Energies are from the Fermi level, and states are counted down to −12 eV, or −17 for La 5d, In 5s and In 5p. A shell may have gaps between its marks, so its centre is a mean and needn't be a level. Weight in a distant band can pull a mark far out, and the centre too.", "Densities of states are of both spins, and are converged to about 5%, except beside narrow peaks and in dips. Those at the Fermi level are averaged over about 0.1 eV, so beside a steep edge they take in its tail.", "The rest of the states lies in shells that aren't named, such as most elements' outer s, or in no orbital, as between the atoms. Most metals' empty p shells aren't projected on, so their neighbours' counts and shares take in part of that weight.", "The d shell of La is wide enough to take in part of the neighbours' states, so its weight in the filled states and at the Fermi level can be too high.", "The f shell of La is empty in the free atom, so its count is mixed in from other states, and its weight in the filled states and at the Fermi level depends much on the projection.", "These states are calculated without spin–orbit coupling, which would split In 5p.", "The remaining notes are on the crystal's structure and ground state.", "A real form can lie above another if it is made at high pressure or temperature. DFT can also misrank two forms, as r²SCAN puts rutile above anatase, and hcp Co above bcc."], "caution": "The crystal's structure or ground state is in some doubt; see the notes after the results.", "values": {"filled_shells": {"La 5d": {"electrons_per_atom": 2.3, "centre_eV": -2.06, "lower_mark_eV": -5.2, "upper_mark_eV": -0.3}, "La 4f": {"electrons_per_atom": 0.2, "centre_eV": -1.21, "lower_mark_eV": -2.8, "upper_mark_eV": -0.2}, "Ni 3d": {"electrons_per_atom": 8.9, "centre_eV": -1.58, "lower_mark_eV": -2.2, "upper_mark_eV": -1.0}, "In 5s": {"electrons_per_atom": 1.2, "centre_eV": -5.59, "lower_mark_eV": -7.6, "upper_mark_eV": -2.6}, "In 5p": {"electrons_per_atom": 2.1, "centre_eV": -2.22, "lower_mark_eV": -5.8, "upper_mark_eV": -0.3}}, "states_at_the_fermi_level_per_eV_per_atom": 0.94, "mean_states_per_eV_per_atom_in_ranges_from_the_fermi_level": {"−1.5 to 0 eV": 1.28, "−0.3 to 0 eV": 0.77, "0 to 0.3 eV": 0.66, "0 to 1.5 eV": 0.61}, "shares_at_the_fermi_level_percent": {"La 5d": 34, "In 5p": 31, "Ni 3d": 21, "La 4f": 5, "In 5s": 2, "the rest": 8}, "states_at_the_fermi_level_per_eV_per_atom_of_its_element": {"La 5d": 0.95, "La 4f": 0.14, "Ni 3d": 0.58, "In 5s": 0.046, "In 5p": 0.88}}, "structure": {"cell": {"a": 7.587, "c": 4.035}, "sites": [["La", "3f", 0.4177, 0, 0], ["Ni", "1a", 0, 0, 0], ["Ni", "2d", "1/3", "2/3", 0.5], ["In", "3g", 0.7595, 0, 0.5]], "relaxed_in": "r²SCAN", "starting_structure": "a calculated one from the Materials Project"}, "ground_state": {"method": "r²SCAN", "program": "our DFT code", "energy_above_hull_meV_per_atom": 41, "magnetic_order": "none"}, "notes_on_the_results": {"notes": ["Within 1.5 eV of the Fermi level the density of states, per eV and atom and averaged over about 0.1 eV, is highest (4.34) at the lower end of that range. Within 1.5 eV of the Fermi level it is lowest (0.38) at +0.75 eV.", "The remaining notes are on the crystal's structure and ground state.", "The crystal lies 41 meV per atom above another structure of this formula, one from OQMD in space group C2/m."]}, "run_times": {"this_property": ["Our DFT code, r²SCAN single point with density of states (9 atoms, 324 k-points, 1,600-point k-mesh for the density of states): 24 s on 16 vCPUs (AMD EPYC)."]}}